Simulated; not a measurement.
{"formula": "RbMgInP2", "space_group": "C2/m", "property": "refractive index and optical absorption", "method": {"name": "r²SCAN+rVV10 by independent particles, moved to HSE06's gap, without excitons, local fields, phonons or spin–orbit coupling", "program": "dft", "known_error": "In our tests on 54 crystals with direct gaps over 1.2 eV, it missed the refractive index measured below the gap by 3% on average, while Abbe numbers were about a quarter too high, and absorption near the edge was often only half the measured."}, "notes": ["The onsets share the error of HSE06's gap. In our tests on 150 semiconductors to which it gave 1 to 4 eV, HSE06 missed the measured gap by 0.3 eV on average, and was up to about 1 eV too narrow in ionic ones.", "The remaining notes are on the crystal's structure and ground state.", "The gap in r²SCAN+rVV10 is typically 20 to 30% too narrow, by our tests."], "caution": "Some of these results are doubtful; see the notes after them.", "values": {"refractive_index_at_long_wavelengths": 2.59, "electronic_permittivity": 6.69, "refractive_index_at_589_nm": 2.99, "refractive_index_at_589_nm_by_polarisation": {"at 36° from c": 2.77, "at 44° from a": 3.02, "along b": 3.16}, "birefringence_at_long_wavelengths": 0.212, "birefringence_at_589_nm": 0.388, "abbe_number": null, "onset_of_direct_absorption_at_1_per_μm_eV": 1.84, "onset_above_band_gap_eV": 0.06, "onset_of_direct_absorption_at_10_per_μm_eV": 2.98, "direct_absorption_at_589_nm_per_μm": 3.8, "efficiency_of_an_ideal_solar_cell_0.5_μm_thick_by_direct_absorption_percent": 24.7}, "structure": {"cell": {"a": 13.639, "b": 4.283, "c": 9.779, "beta": 98.44}, "sites": [["Rb", "4i", 0.1535, 0, 0.1542], ["Mg", "4i", 0.1824, 0, 0.5669], ["In", "4i", 0.4503, 0, 0.3163], ["P", "4i", 0.1227, 0, 0.8044], ["P", "4i", 0.3706, 0, 0.5628]], "relaxed_in": "r²SCAN+rVV10", "starting_structure": "a calculated one from the Alexandria database"}, "ground_state": {"method": "r²SCAN+rVV10", "program": "dft", "energy_above_hull_meV_per_atom": 15, "magnetic_order": "none"}, "notes_on_the_results": {"notes": ["Every transition is moved up by 0.39 eV, which makes the least direct gap 1.81 eV, as in HSE06. The band gap in HSE06 is 1.78 eV, and without phonons nothing is absorbed between the two.", "The transition across r²SCAN+rVV10's least direct gap, at Γ, is allowed: its Kane energy 2|p|²/m is 3.40 eV, as a mean over polarisations. That is summed over the 2 transitions within about 0.03 eV of the lowest.", "Some polarisation reaches 1 per μm at 1.82 eV, and at 2.12 eV all of them do, a spread of 0.30 eV. The first polarisation lies along b and the last perpendicular to the ab plane, 90° apart.", "Up to 9 eV, the mean ε₂, smoothed by 0.1 eV, has a peak of 11 at 4.7 eV.", "Light of 589 nm lies above the direct gap, so the index there is the real part of a complex one, which we haven't tested and which can change fast with the wavelength. The mean index rises by 0.0529 from 656 to 486 nm, for an Abbe number of 37.6, which doesn't count, since the crystal absorbs at or near those wavelengths.", "Sunlight (AM1.5G) offers 20.3 mA/cm² above the band gap of 1.78 eV, of which a film 500 nm thick on a mirror, with no reflection at its front, absorbs 18.2. With only the radiative loss of a perfect absorber with that gap, a film's efficiency would be 24.7%."]}, "run_times": {"this_property": ["HSE06 single point with band energies (10 atoms, 60 k-points, bands at 4 k-points): 20 s on 16 vCPUs (Intel Xeon).", "r²SCAN+rVV10 single point with independent-particle optics (10 atoms, 60 k-points, 93 bands, k·p interpolation between the k-points): 69 s on 4 vCPUs (Intel Xeon).", "r²SCAN+rVV10 single point with independent-particle optics (10 atoms, 60 k-points, 1 k-point for the optics, 16 empty bands): 35 s on 4 vCPUs (Intel Xeon).", "Together these used 12 vCPU-minutes."]}}